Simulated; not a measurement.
{"formula": "La4O4Se2S", "space_group": "Amm2", "property": "surface energy and band edges", "of": {"face": "(0 1 0)", "terminations": ["S (out of La4O4Se2S), with La4O4S (out of La4O4Se2S) at 2.04 Å and La4O4Se2S at 4.08 Å beneath it as cut", "2 Se (out of La4O4Se2S), with La4O4Se2 (out of La4O4Se2S) at 2.04 Å and La4O4Se2S at 4.08 Å beneath it as cut"]}, "method": {"name": "r²SCAN on a slab, with HSE06 for the band edges that are marked so", "program": "dft", "known_error": "In our tests on ten faces, ionisation energies were on average 0.4 eV off in HSE06 and 0.8 in r²SCAN, and up to 1.1 and 1.7 too low (MgO), and seven faces' affinities 0.3 and 0.4 eV off on average, and up to 0.9 and 1.2; the surface energy is untested."}, "notes": ["The band edges are the crystal's own, and leave out the face's states in the gap, which either side may hold.", "The cut isn't flat, but goes round some atoms.", "The cut breaks 7.2 La–O (2.35 to 2.41 Å), 7.2 La–Se (3.20 to 3.22 Å) and 5.4 La–S (3.18 to 3.27 Å) bonds per nm², besides 3.6 Se–S (3.08 Å) contacts, for the two new faces together.", "The slab's two sides differ, so its energy and stress are their means, and any pair of numbers is in the order of the terminations.", "The slab is bare and stoichiometric. A learned potential (PET-OMat) chose its cut and starting positions, from which r²SCAN relaxed it, with its middle held. A reconstruction may have been missed.", "The remaining notes are on the crystal's structure and ground state.", "The gap in r²SCAN is typically 20 to 30% too narrow, by our tests."], "caution": "Some of these results are doubtful; see the notes after them.", "values": {"mean_surface_energy_J_per_m2": 0.99, "ionisation_energy_eV": [4.98, 5.76], "electron_affinity_eV": [3.02, 3.81], "ionisation_energy_hse06_eV": [5.31, 6.09], "electron_affinity_hse06_eV": [2.78, 3.56], "filled_surface_states_above_valence_top_eV": 0.43, "mean_tensile_surface_stress_averaged_over_directions_N_per_m": 0.6, "outer_atoms_move_out_from_slab_middle_A": [{"S": -0.59}, {"Se": -0.04}]}, "structure": {"cell": {"a": 8.497, "b": 4.082, "c": 13.141}, "sites": [["La", "2a", 0, 0, 0], ["La", "2b", 0.5, 0, 0.0249], ["La", "4c", 0.2326, 0, 0.6913], ["O", "2a", 0, 0, 0.5889], ["O", "2b", 0.5, 0, 0.6232], ["O", "4c", 0.2415, 0, 0.0948], ["Se", "4c", 0.3543, 0, 0.3633], ["S", "2a", 0, 0, 0.3149]], "relaxed_in": "r²SCAN", "starting_structure": "a calculated one, made by putting other elements into a structure from the Materials Project or the Crystallography Open Database and relaxing it with the learned potential PET-OMat", "slab": {"atoms": 88, "thickness_A": 16.3, "surface_cell": {"a": 8.5, "b": 13.14, "gamma": 90.0}}}, "ground_state": {"method": "r²SCAN", "program": "dft", "energy_above_hull_meV_per_atom": 2, "magnetic_order": "none"}, "notes_on_the_results": {"notes": ["The final run leaves forces of up to 0.27 eV/Å, so the slab isn't fully relaxed.", "The surface stress isn't converged with thickness: a thinner slab gives 0.9 N/m."]}, "run_times": {"this_property": ["The learned potential PET-OMat, first guess at the structure, which DFT may not use (11 atoms): 8 s on 4 vCPUs (AMD EPYC).", "The learned potential PET-OMat, screening and relaxations of candidate slabs, 5 runs (at most 128 atoms): from 42 s (1 face) to 5.1 min (13 faces) on 16 vCPUs, summing to 9.8 min.", "r²SCAN single point, 21 runs: from 20 s (33 atoms, 15 k-points, cell with vacuum) to 12 min (110 atoms, 28 k-points, cell with vacuum) on 16 vCPUs, summing to 45 min.", "r²SCAN single point, 12 runs: from 13 s (11 atoms, 45 k-points) to 1.8 min (33 atoms, 10 k-points, cell with vacuum) on 4 vCPUs, summing to 6.9 min.", "r²SCAN relaxation in a fixed cell (44 atoms, 8 k-points, cell with vacuum, 7 steps): 89 s on 4 vCPUs (AMD EPYC 9R45).", "r²SCAN relaxation in a fixed cell, 3 runs (cell with vacuum): from 66 s (66 atoms, 8 k-points, 7 steps) to 2.0 min (88 atoms, 4 k-points, 6 steps) on 16 vCPUs (Intel Xeon), summing to 4.2 min.", "r²SCAN single point with band energies, 2 runs (cell with vacuum): 2.5 min (66 atoms, 10 k-points, bands at 21 k-points) and 4.6 min (88 atoms, 6 k-points, bands at 14 k-points) on 16 vCPUs (Intel Xeon).", "r²SCAN single point with band energies, 2 runs (11 atoms, bands at 1 k-point): 8 s (48 k-points) and 9 s (45 k-points) on 4 vCPUs (Intel Xeon).", "HSE06 single point with band energies (11 atoms, 48 k-points, bands at 1 k-point): 32 s on 16 vCPUs (AMD EPYC).", "HSE06 single point, 2 runs (cell with vacuum): 73 s (55 atoms, 2 k-points) and 78 s (44 atoms, 3 k-points) on 16 vCPUs (Intel Xeon).", "Together these used 19 vCPU-hours.", "These runs were for 8 cuts of its faces together."]}}